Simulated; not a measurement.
{"step": "Cu(C2H4)* → Cu* + C2H4*", "face": "θ-CuAl₂(001)", "about": "Part of a network of reactions for the thermal atomic layer deposition of CuAl2 on itself. The slab was cut from the crystal at rev-vdW-DF2's lattice (a = 6.044, c = 4.870 Å), and is 7.1 Å thick, with its lowest 55% of atoms held and Al outermost. In rev-vdW-DF2 it had the lowest surface energy of 29 endings of 9 low-index faces that aren't polar, each in its smallest cell, at chemical potentials midway between those of the film's equilibria with its two neighbouring solids. In rev-vdW-DF2's tests of this slab with Cl, CO and an adatom, a finer k-mesh than the energies' moved an energy of adsorption by up to 0.07 eV (5.8%), a wider cell (where the site was the same) by 0.02 eV (1.8%), and more held layers by 0.10 eV (8.0%), where the percentages are of those energies' mean size. The film is taken to be this form of the crystal, though it may grow in another, or be amorphous.", "method": "Plane-wave PAW DFT in our DFT code. rev-vdW-DF2 made the structures and vibrations, from starts that learned potentials proposed, and r²SCAN+rVV10, optB88-vdW and RPBE are single points on those structures. optB88-vdW is close kin to rev-vdW-DF2, so their agreement shows little, and RPBE has no dispersion, so it binds large fragments too weakly. A star marks what is adsorbed. Each fragment is alone in its cell on a clean face, where a film that grows is crowded and rough. Energies are electronic, with no zero-point energy unless they say so. The slab is Al64Cu24, with its lowest 48 atoms held, in a cell of 1.46 nm² by 22.5 Å, with a dipole correction. Its k-mesh is 3×3 for structures and 3×3 for energies, which are extrapolated from a Gaussian smearing of 0.2 eV. Each energy had a search for lower electronic states. rev-vdW-DF2's also tested for a magnet, and the other methods have spin only where it found one. Wavenumbers are with the slab held still, so by the reduced mass the stretch of a bond to one of its atoms is too low, by up to about half where that atom is much the lighter. Reactants and products are each at their lowest found, and apart, from runs that aren't among those timed here. Atoms count as bonded within 1.22 times the sum of their covalent radii plus 0.1 Å, and hollows of different stacking aren't told apart.", "search": "The learned potential PET-MAD began 32 scans, and refined the lowest, which it also tried at 24 other places. Another learned potential climbed from 32 copies of the lowest tops. DFT tried 2 of the lowest paths, and a lower one may exist. Moves between sites and conformers are taken to be faster than the step. One calculator jumped between all these structures, which is the likely cause of any warning on its trajectory's energy.", "known_errors": ["Against 15 barriers of small molecules on Ru, Rh, Ir and NiAl, derived from measurements (three are those of functionals that match molecular beams, one of them RPBE), the mean absolute error was 0.41 eV (46% of the mean size) in rev-vdW-DF2, 0.50 (55%) in r²SCAN+rVV10, 0.35 (39%) in optB88-vdW and 0.16 (18%) in RPBE. On average rev-vdW-DF2 put the 7 from the gas 0.56 eV (77%) too low, the 5 splittings on the surface 0.29 eV (31%) too low and the 3 recombinations 0.28 eV (22%) too high. In rev-vdW-DF2, 29 differences between them of over 0.2 eV (0.87 on average) were 58% off, and 86% had the right sign. So rev-vdW-DF2 missed our pass mark (0.2 eV and 25%, with differences under 50% off and 85% right in sign). RPBE met it. Trends between faces are barely tested. No measured case had a halogen, a precursor or a large ligand, or was on Mo or a silicide.", "In all 26 whole reactions that were checked against tabulated enthalpies (of metal halides, carbonyls and RuO₄), all four methods put the way from the gaseous precursor to the film too far uphill, by a mean 1.6 to 1.9 eV a molecule (47% to 57% of the mean size). Their spread doesn't show this error, and how it's shared among the steps is unknown.", "A random 162 steps were searched again on PET-MAD alone, about three times as hard and from another seed. In rev-vdW-DF2 its top was over 0.1 eV lower (about 14% of a typical barrier) in 24, and that much higher in 11. Only 10 of the lower ones were converged saddles that lead to the products, and those were at most 0.5 eV lower.", "As a test of the program alone, VASP made r²SCAN+rVV10 single points on the same structures for 1099 steps of smaller fragments without spin. Its barriers differed from our DFT code's by a mean 0.004 eV (0.6% of their mean size), and by at most 0.03."], "outcome": "The top is a saddle that was converged on DFT's forces, with a negative curvature along its mode. DFT relaxations from its two sides gave the structures before and after it. Those could stop at 0.05 eV/Å, so either may be a shelf and no true minimum.", "top_above_the_reactants_eV": {"rev-vdW-DF2": 0.18, "r²SCAN+rVV10": 0.16, "optB88-vdW": 0.11, "RPBE": 0.28, "range": "0.17 eV, 93% of their mean size (0.07 eV without RPBE)"}, "reaction_energy_eV": {"rev-vdW-DF2": -0.18, "r²SCAN+rVV10": -0.36, "optB88-vdW": -0.29, "RPBE": -0.03, "range": "0.33 eV, 153% of their mean size (0.18 eV without RPBE)", "signs": "too near zero to tell"}, "rates": {"about": "By transition-state theory, at kT/h over the highest in free energy of the top and the two sides, with no tunnelling, diffusion or count of equivalent paths. Where two fragments meet, a constant is per site, and is to be multiplied by both coverages. The adsorbate's atoms vibrate harmonically on a rigid slab, with imaginary modes and those under 50 cm⁻¹ raised to that, which understates the entropy of what is loosely bound.", "°C": [200, 300, 400], "forward": {"rev-vdW-DF2_zero_point_change_to_the_top_eV": -0.05, "rev-vdW-DF2_prefactor_over_the_top_at_300_°C_per_s": "4.0e+11", "log10_rate_constant_per_s": {"rev-vdW-DF2": [10.2, 10.4, 10.6], "r²SCAN+rVV10": [10.4, 10.6, 10.8], "optB88-vdW": [10.9, 11.0, 11.1], "RPBE": [9.1, 9.6, 9.9], "range": [1.8, 1.4, 1.2], "range_without_RPBE": [0.7, 0.6, 0.5]}}, "backward": {"rev-vdW-DF2_zero_point_change_to_the_top_eV": -0.03, "rev-vdW-DF2_prefactor_over_the_top_at_300_°C_per_s": "7.3e+12", "log10_rate_constant_per_s": {"rev-vdW-DF2": [9.3, 10.0, 10.4], "r²SCAN+rVV10": [7.6, 8.5, 9.2], "optB88-vdW": [8.8, 9.6, 10.1], "RPBE": [9.8, 10.4, 10.8], "range": [2.2, 1.9, 1.6], "range_without_RPBE": [1.7, 1.5, 1.2]}}}, "in_rev-vdW-DF2": {"apart": {"Cu(C2H4)*": "Cu to 4 Al and 1 Cu", "Cu*": "Cu to 4 Al and 2 Cu", "C2H4*": "C to 1 Al (×2)"}, "along_the_path": {"before": {"eV_against_the_top_on_the_structures_mesh": -0.02, "parting_Cu1–C5_Å": 2.35, "bonded": "Cu to 4 Al and 1 Cu; C to 1 Al (×2)"}, "top": {"eV_against_the_top_on_the_structures_mesh": 0.0, "parting_Cu1–C5_Å": 2.76, "bonded": "Cu to 4 Al and 1 Cu; C to 1 Al (×2)"}, "after": {"eV_against_the_top_on_the_structures_mesh": -0.03, "parting_Cu1–C5_Å": 3.25, "bonded": "Cu to 4 Al and 1 Cu; C to 1 Al (×2)"}}, "at_the_top": {"bonds_to_the_slab_Å": {"Cu1–Cu(s)": [2.4], "Cu1–Al(s)": [2.42, 2.55, 2.56, 2.57], "C2–Al(s)": [2.02], "C5–Al(s)": [2.04]}, "own_bonds_Å": {"C2–H3": 1.1, "C2–H4": 1.1, "C2–C5": 1.55, "C5–H6": 1.11, "C5–H7": 1.11}, "bader_charge_e": -2.11, "bader_charges_e": {"Cu1": -0.78, "C2": -0.65, "H3": -0.01, "H4": -0.01, "C5": -0.64, "H6": 0.0, "H7": -0.02}, "work_function_eV": {"clean": 4.06, "with_it": 4.09}, "d_band_centre_of_the_bonded_atoms_when_clean_eV": -3.8, "largest_move_of_a_slab_atom_Å": 0.57, "wavenumbers_cm-1": "38i 102 104 122 162 210 396 469 487 563 933 969 1021 1106 1186 1360 1370 2839 2897 2911 2949", "structure_Å": "Cu1 0.00 0.00 1.32; C2 3.55 0.41 1.98; H3 4.44 0.22 2.62; H4 3.09 1.34 2.36; C5 2.54 -0.76 2.09; H6 3.03 -1.68 2.46; H7 1.77 -0.54 2.85; Cu(s) 0.16 -0.14 -1.07; Al(s) 0.95 2.02 0.07; Al(s) 1.87 -1.43 0.29; Al(s) -1.97 0.89 0.23; Al(s) -0.95 -2.10 0.24; Al(s) 4.25 0.95 0.16"}}, "doubts": ["Some of these results are doubtful; see the notes after them."], "notes_on_the_results": {"doubts": ["Cu* moves distant atoms of the slab by up to 0.63 Å, so its energy may include a change of the face itself."]}, "run_times": ["a search for a fragment's poses with the learned potential PET-MAD (95 atoms): 600 s on 16 vCPUs (AMD EPYC).", "a search for a step's saddles with the learned potential PET-MAD (95 atoms): 1,496 s on 16 vCPUs (AMD EPYC).", "rev-vdW-DF2 search for a saddle and its ends in our DFT code, with the learned potential PET-MAD choosing the steps (95 atoms): 1,791 s on 16 vCPUs (AMD EPYC).", "rev-vdW-DF2 relaxation of a slab in our DFT code (88 atoms): 45 s on 16 vCPUs (AMD EPYC).", "rev-vdW-DF2 single point on a slab in our DFT code, with a search for lower electronic states, 3 runs (88 to 95 atoms): 23 to 358 s each on 16 vCPUs (AMD EPYC).", "r²SCAN+rVV10 single point on a slab in our DFT code, with a search for lower electronic states, 2 runs (88 to 95 atoms): 96 to 141 s each on 16 vCPUs (AMD EPYC).", "optB88-vdW single point on a slab in our DFT code, with a search for lower electronic states, 2 runs (88 to 95 atoms): 29 to 66 s each on 16 vCPUs (AMD EPYC).", "RPBE single point on a slab in our DFT code, with a search for lower electronic states, 2 runs (88 to 95 atoms): 28 to 59 s each on 16 vCPUs (AMD EPYC).", "searches for saddles and their ends with a learned potential, and not DFT (95 atoms): 35 s on one shared H100.", "rev-vdW-DF2 force constants of an adsorbate by finite differences in our DFT code, 2 runs (95 atoms): 629 to 710 s each on 16 vCPUs (AMD EPYC)."]}